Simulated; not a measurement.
{"film": "amorphous In–Ga–Zn oxide (In:Ga:Zn = 3:1:2)", "defect": "an oxygen vacancy", "method": "Plane-wave PAW DFT in VASP 6.6.1, with the potentials In_d, Ga_d_GW, Zn, O and H, at 450 eV, in a periodic amorphous cell of about 72 metal atoms, made self-consistent at the one k-point (¼, ¼, ¼). Each run begins with a rough one in PBEsol, which in a charged cell gives a BRMIX warning, as it starts from neutral atoms. Every run is a single point at a structure that r²SCAN relaxed in our DFT code, in a cell that a learned potential had quenched. A defect's structure is a minimum from a search about one site. It needn't be the lowest there, nor its charge the stable one. The cell has one defect for about 100 O, and a uniform background cancels any charge. Its O are matched to the perfect film's by the least movement, which also names any vacant site, and a distance from the defect is from the nearest of that site and its H. r²SCAN and LAK are meta-GGAs, and HSE06 is a screened hybrid. A quadrupole coupling, as NMR sees it, is C_Q = eQV_zz/h, where V_zz is the largest principal value in size of the electric field gradient at the nucleus, with the atoms at rest and no spin. η is that tensor's asymmetry, from 0 to 1, and near 1 the sign of C_Q means little. Q is 2.85783 for ²H, −25.58 for ¹⁷O, 772 for ¹¹⁵In, 107 for ⁷¹Ga and 122 for ⁶⁷Zn, in mb (Pyykkö, Mol. Phys. 116, 1328, 2018), the last good to 8%. The cores are frozen, so their polarisation is left out. The atoms described are any H, any hydroxyl's O, the nearest metal to any H on metal and, where electrons are trapped, the nearby metal or pair of metals whose spheres gain most s electrons in r²SCAN. Beside an H, those must also match the metals that hold the electrons in our DFT code. If that leaves no O or no metal, the most changed one is added, which is that within 4 Å whose 1s level the defect moves most, up or down. In, Ga and Zn count as bonded to O within 2.65, 2.35 and 2.5 Å, and to H within 2.45, 2.2 and 2.25, and H to O within 1.3.", "film's_making": "The film is modelled by 7 cubic, periodic and stoichiometric cells of 168 atoms, with no surface and no hydrogen of their own. A learned potential cooled each from a melt, at 10 K/ps from 1,900 to 700 K, at no pressure. 1 more of this film's cells was dropped for beginning to crystallise. r²SCAN relaxed the cells to zero pressure, though a cube keeps a shear stress of about 1 GPa, and aged them: it put a vacancy (neutral, and +2) or a proton at each O, or a hydride beside each metal atom, relaxed, undid that and relaxed again, and kept any form that was over 0.04 eV lower with no O–O or metal–metal bond. A wider search can still find lower ones. A sputtered or ALD film isn't made so, and its structure may differ.", "known_errors": "Against PySCF's r²SCAN with all electrons in 11 small molecules, the gradients at In, Ga and Zn were on average 10 to 12% too small with the usual potentials, and 2 to 4% with semicore ones, which free the next s and p shells. With either they were about 4% too small at O, and 3% too large at H. In four cells of amorphous InGaZnO₄, semicore potentials raised In's by 10%, Ga's by 9% and Zn's by 4%. No value here is corrected for that. In five defects' cells with the usual potentials, a cutoff of 600 eV or four k-points moved an element's in r²SCAN by under 1% on average. No larger cell was tried, and no second code has repeated a film.", "lab_check": "Against seven measured couplings of Zn, Ga and O in crystalline oxides and hydroxides, r²SCAN's median miss was 20%, which misses our bar of 15%, LAK's 20% and HSE06's 18%. r²SCAN's were 20 to 26% too small at three Ga, 43% at the one Zn, and up to 17% too large at three O. With semicore potentials, which we tried afterwards, its median miss was 18%. We found none at In or H, or in a film.", "series": "Quadrupole couplings: oxygen vacancies in amorphous In–Ga–Zn oxide (In:Ga:Zn = 3:1:2)", "cell": {"name": "cell 7, site 112", "atoms_with_no_defect": "In36 Ga12 Zn24 O96", "side_Å": 12.89, "film's_density_g/cm³": 6.19}, "charge": "+2", "metals_about_the_vacant_site_in_the_perfect_film": "InGa2Zn", "atoms_within_4_Å_of_the_defect_or_described_below,_by_their_numbers_in_this_cell,_xyz_in_Å": "the vacant site: 0.00 0.00 0.00; O 130: -0.49 1.57 0.17; Zn 54: -0.77 0.86 -1.88; Ga 44: -0.96 -2.00 -0.51; Ga 37: -0.77 1.14 1.93; In 19: 1.55 1.91 -0.25; O 144: -1.61 -1.66 1.18; O 101: -1.53 -0.97 -1.94; O 136: 1.05 1.24 -2.31; O 135: 0.69 -2.76 -0.29; O 90: 0.15 -0.08 2.88; O 145: -2.59 0.82 1.81; Zn 71: 2.10 -2.46 1.01; O 84: 2.11 1.93 1.88; O 137: -2.41 1.77 -1.79; Zn 61: 2.06 0.14 2.95; In 22: -2.59 2.56 0.16; Ga 42: -3.36 -0.97 1.12; O 94: 3.25 -0.84 1.55; O 110: 3.53 1.28 -0.64; In 16: -0.70 -2.23 3.08; O 152: 1.35 -2.45 2.78", "nuclei": [{"nucleus": "¹⁷O of atom 130", "is": "the most changed O within 4 Å", "neighbours_(and_how_many_O_each_metal_has)": "Ga at 1.83 Å (4 O), In at 2.11 Å (5 O), Zn at 2.18 Å (4 O), In at 2.33 Å (6 O)", "from_the_defect_Å": 1.65, "in_the_perfect_film": "Ga at 1.89 Å (5 O), In at 2.14 Å (6 O), In at 2.21 Å (6 O), In at 2.37 Å (5 O)", "moved_from_there_Å": 0.97, "in_the_perfect_film_in_r²SCAN": {"C_Q_MHz": 4.64, "η": 0.11}, "C_Q_MHz": {"r²SCAN": 3.53, "LAK": 3.24, "HSE06": 3.78}, "η": {"r²SCAN": 0.54, "LAK": 0.55, "HSE06": 0.54}}, {"nucleus": "¹¹⁵In of atom 22", "is": "the most changed metal within 4 Å", "neighbours": "O at 2.11, 2.13, 2.16, 2.22, 2.33 and 2.39 Å; nearest metal Ga at 2.90 Å", "from_the_defect_Å": 3.64, "in_the_perfect_film": "O at 2.13, 2.13, 2.14, 2.15, 2.24 and 2.42 Å; nearest metal Ga at 2.91 Å", "moved_from_there_Å": 0.13, "in_the_perfect_film_in_r²SCAN": {"C_Q_MHz": 244, "η": 0.33}, "C_Q_MHz": {"r²SCAN": -188, "LAK": -188, "HSE06": -200}, "η": {"r²SCAN": 0.95, "LAK": 0.96, "HSE06": 0.94}}], "other_atoms_within_4_Å": {"columns": "the atom (and its neighbours), its distance from the defect in Å, C_Q in MHz in the perfect film in r²SCAN, the same here in r²SCAN, LAK and HSE06, and η here in r²SCAN", "rows": ["Zn 54 (4 O) 2.20 27.9 34.9 35.5 35.5 0.76", "Ga 44 (4 O, was 5 O) 2.28 -11.1 14.1 14.2 14.8 0.84", "Ga 37 (4 O, was 5 O) 2.37 -23.7 -18.7 -18.8 -19.5 0.52", "In 19 (5 O, was 6 O) 2.48 75 174 172 184 0.61", "O 144 (InGa2, was In2Ga2) 2.60 4.69 5.46 5.21 5.60 0.23", "O 101 (GaZn3) 2.65 -3.15 -3.73 -3.70 -3.83 0.39", "O 136 (In3Zn) 2.82 -3.39 -3.07 -2.85 -3.23 0.31", "O 135 (InGaZn) 2.86 4.52 4.96 4.68 5.15 0.54", "O 90 (InGaZn2) 2.89 -2.63 -2.88 -2.80 -2.96 0.47", "O 145 (In2Ga2) 3.27 2.30 3.09 2.94 3.22 0.31", "Zn 71 (4 O) 3.39 32.6 29.6 30.1 30.0 0.30", "O 84 (In3Zn) 3.42 -2.16 -2.66 -2.57 -2.80 0.59", "O 137 (InGaZn) 3.49 5.44 5.11 4.81 5.32 0.30", "Zn 61 (4 O) 3.60 -20.3 -20.3 -20.6 -21.0 0.88", "Ga 42 (5 O) 3.68 -13.0 14.3 14.7 15.0 0.64", "O 94 (In2Zn2) 3.69 -3.02 -2.94 -2.74 -3.12 0.80", "O 110 (In4) 3.81 -1.62 -2.19 -2.06 -2.31 0.51", "In 16 (6 O, was 5 O) 3.86 -205 -206 -205 -217 0.46", "O 152 (In2Zn) 3.94 3.31 4.09 3.82 4.31 0.02"]}, "run_times": ["r²SCAN ground state, with core levels and field gradients, in VASP, 2 runs (167 to 168 atoms): 634 to 721 s each on 16 vCPUs (AMD EPYC).", "LAK ground state, with core levels and field gradients, in VASP (167 atoms): 720 s on 16 vCPUs (Intel Xeon).", "HSE06 ground state, with core levels and field gradients, in VASP (167 atoms): 2,992 s on 16 vCPUs (AMD EPYC)."]}